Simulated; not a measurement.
{"formula": "Mn2CrTaO6", "space_group": "R3", "property": "a calculation that gave no result", "of": {"calculation": "magnetocrystalline anisotropy", "settings": {"functional": "r2SCAN", "self-consistent": false}}, "method": {"name": "magnetocrystalline anisotropy, for the crystal as relaxed in r²SCAN+U (U = 1.7 eV on Mn and 1 eV on Cr)", "program": "dft"}, "notes": ["The remaining notes are on the crystal's structure and ground state.", "In our tests on oxides, the gap in r²SCAN with a U missed measured ones by 0.5 eV on average, and was about as often too wide as too narrow.", "r²SCAN+U can choose the wrong magnetic order, or give one to a crystal that really has none."], "structure": {"cell": {"a": 5.252, "c": 13.742}, "sites": [["Mn", "3a", 0, 0, 0], ["Mn", "3a", 0, 0, 0.493], ["Cr", "3a", 0, 0, 0.7157], ["Ta", "3a", 0, 0, 0.2176], ["O", "9b", 0.0571, 0.3426, 0.2915], ["O", "9b", 0.0588, 0.7135, 0.7915]], "relaxed_in": "r²SCAN+U (U = 1.7 eV on Mn and 1 eV on Cr)", "starting_structure": "a calculated one from the Alexandria database"}, "ground_state": {"method": "r²SCAN+U", "program": "dft", "energy_above_hull_meV_per_atom": 44, "magnetic_order": "antiferromagnetic"}, "notes_on_the_results": {"notes": ["The anisotropy is not settled, since the spins' response to spin–orbit coupling comes out unstable. An unstable response may be the method's fault, or the calculated collinear order may be no minimum."]}, "run_times": {"this_calculation": ["r²SCAN single point with force-theorem magnetic anisotropy, stopped by an error, 3 runs (20 atoms, 49 k-points, spin-polarised): 28 to 60 s each on 16 vCPUs (AMD EPYC), summing to 2.0 min."]}}